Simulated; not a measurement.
{"formula": "C6H4ClCu2N5", "space_group": "Cc", "property": "spin–orbit splittings at the band edges", "method": {"name": "r²SCAN with spin–orbit coupling", "program": "dft", "known_error": "In our tests on 11 semiconductors with no atom heavier than tellurium, r²SCAN's split-off energies were typically 5% under the measured ones (in Carrier and Wei, arXiv:cond-mat/0403409), while its gaps are usually too narrow, and its spin splittings have had only one test against measurement (Sakano et al., arXiv:1205.3005)."}, "notes": ["The bands, and so the gap, were made self-consistent with spin–orbit coupling, with no atom moved.", "Coordinates of k are in the reciprocal axes of the conventional cell.", "The remaining notes are on the crystal's structure and ground state.", "r²SCAN binds monovalent Cu in halides too weakly against divalent Cu and the metal, by 0.3 to 0.5 eV for each Cu atom in our tests against measurement. So it makes the real CuCl, CuBr and CuI unstable, and halides with less Cu too stable.", "r²SCAN+rVV10 puts Cu's and Ag's filled d levels too high, so such a compound's gap is typically 0.6 to 1.1 eV too narrow, and can close."], "caution": "The crystal's structure or ground state is in some doubt; see the notes after the results.", "values": {"r²SCAN_gap_without_the_coupling_eV": 1.3, "r²SCAN_gap_with_the_coupling_eV": 1.27, "valence_top_at": "near k = (1, 0.2, 0)", "conduction_bottom_at": "zone-boundary point k = (0.5, 0.5, 0)", "valence_spin_splitting_meV": 20, "conduction_spin_splitting_meV": 0, "conduction_spin_splitting_coefficient_α_eV_Å": "under 0.05"}, "structure": {"cell": {"a": 19.553, "b": 3.513, "c": 11.466, "beta": 102.85}, "sites": [["Cu", "4a", 0, -0.0065, 0], ["Cu", "4a", 0.0946, 0.1666, 0.3139], ["C", "4a", 0.2098, 0.0634, 0.2103], ["C", "4a", 0.2408, 0.3329, 0.3982], ["C", "4a", 0.277, 0.1069, 0.1939], ["C", "4a", 0.3099, 0.378, 0.3897], ["C", "4a", 0.3285, 0.2734, 0.2835], ["C", "4a", 0.3961, 0.3547, 0.2563], ["N", "4a", 0.1907, 0.1827, 0.3103], ["N", "4a", 0.4033, 0.3359, 0.143], ["N", "4a", 0.4555, 0.4804, 0.3289], ["N", "4a", 0.4675, 0.4541, 0.1449], ["N", "4a", 0.4998, 0.4603, 0.7565], ["H", "4a", 0.169, 0.0656, 0.6423], ["H", "4a", 0.2231, 0.4288, 0.4765], ["H", "4a", 0.2898, 0.0153, 0.1112], ["H", "4a", 0.347, 0.5072, 0.4633], ["Cl", "4a", 0.0857, 0.5085, 0.5003]], "relaxed_in": "r²SCAN+rVV10", "starting_structure": "a measured one from the Crystallography Open Database"}, "ground_state": {"method": "r²SCAN+rVV10", "program": "dft", "energy_above_hull_meV_per_atom": 270, "magnetic_order": "none"}, "notes_on_the_results": {"notes": ["Without the coupling, neither edge is a threefold level that lies clear of the other bands, so no split-off energy is given.", "Spins at the valence edge: the band's two branches lie 20 meV apart, with their spins roughly along [0 0 1]. The edge is a valley away from the k-points at which time reversal makes them meet, so it has no linear coefficient.", "Spins at the conduction edge: the band's two branches lie within 1 meV of each other. Near the zone-boundary point k = (0.5, 0.5, 0) they have no splitting that is linear in k, or one with a coefficient under 0.05 eV Å. The fit gives about 0.010, which is too small to be resolved here.", "The remaining notes are on the crystal's structure and ground state.", "Its volume ends 6% smaller than in the measured structure from which it began."]}, "run_times": {"this_property": ["r²SCAN single point, 2 runs (36 atoms): 9 s (40 k-points) and 21 s (144 k-points) on 16 vCPUs (AMD EPYC).", "r²SCAN single point with band energies, 2 runs (36 atoms, 40 k-points): 16 s (bands at 20 k-points) and 22 s (bands at 63 k-points) on 16 vCPUs (AMD EPYC).", "r²SCAN+SOC single point with band energies (36 atoms, 40 k-points, with a search for the band edges over many further k-points): 93 s on 16 vCPUs (AMD EPYC).", "Together these used 43 vCPU-minutes."]}}